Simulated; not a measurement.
{"formula": "Ac2(CN2)S2", "space_group": "C2/m", "property": "band gap under pressure", "method": {"name": "r²SCAN, from cells of slightly less and more volume with the shape and atoms relaxed, at 0 K", "program": "dft", "known_error": "In our tests of r²SCAN on nine mostly stiff crystals without moments, the gap's dE/d ln V was on average 1.0 eV from the measured one and its dE/dP 7 meV per GPa, though a soft crystal's error per GPa can be many times that."}, "notes": ["The slopes leave out spin–orbit coupling, which can change them.", "The remaining notes are on the crystal's structure and ground state.", "The gap in r²SCAN is typically 20 to 30% too narrow, by our tests."], "caution": "Some of these results are doubtful; see the notes after them.", "values": {"gap_slope_with_pressure_meV_per_GPa": -15.8, "gap_slope_with_log_volume_eV": 1.07, "least_direct_gap_slope_with_log_volume_eV": 0.13, "hydrostatic_bulk_modulus_GPa": 67.6}, "structure": {"cell": {"a": 9.623, "b": 4.473, "c": 7.314, "beta": 97.7}, "sites": [["Ac", "4i", 0.3204, 0, 0.2505], ["C", "2a", 0, 0, 0], ["N", "4i", 0.1158, 0, 0.9464], ["S", "4i", 0.3675, 0, 0.6627]], "relaxed_in": "r²SCAN", "starting_structure": "a calculated one from the Alexandria database"}, "ground_state": {"method": "r²SCAN", "program": "dft", "energy_above_hull_meV_per_atom": 0, "band_gap_eV": 3.46, "band_gap_with_spin_orbit_eV": 3.45, "magnetic_order": "none"}, "notes_on_the_results": {"notes": ["With 2% less and more volume (steps of 0.02 in ln V), and the shape and atoms relaxed, the pressure changes by +1.41 and −1.29 GPa, which is a bulk modulus of 67.6 GPa. Each 1% of volume changes a by 0.12%, b by 0.36% and c by 0.52%, and the angles too.", "The r²SCAN gap changes by −22 meV when squeezed and by +21 meV when stretched, so dE/d ln V is 1.07 eV and dE/dP is −15.8 meV per GPa.", "The least direct gap changes by −3 meV when squeezed and by +3 meV when stretched, so its dE/d ln V is 0.13 eV and its dE/dP is −1.9 meV per GPa.", "A slope of under 1 eV in the volume is within the method's error, so even its sign is unsure."]}, "run_times": {"this_property": ["r²SCAN relaxation in a fixed cell, 7 runs (7 atoms, 240 k-points): from 9 s (1 step) to 34 s (5 steps) on 16 vCPUs (Intel Xeon), summing to 3.0 min.", "r²SCAN single point with band energies, 3 runs (7 atoms, bands at 56 k-points): from 14 s to 15 s (both of those: 64 k-points) on 4 vCPUs (Intel Xeon), summing to 44 s.", "Together these used 51 vCPU-minutes."]}}